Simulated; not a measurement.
{"series": "Ta((CH3)3CN)(N(CH3)2)3* → Ta((CH3)3CN)(CH3NCH2)(N(CH3)2)2* + H*, on the clean faces of conductors", "what_changes": "the face", "about": "These values are gathered from the members' own records, and the series may have further members that aren't given here. A pair of members is compared in the methods that have both. The methods disagree on it if two put it in opposite orders, each by more than any stated margin, and it's otherwise too close to tell if one is within that margin. Signs are counted likewise. A percentage is null where the mean size is within the margin. Agreement between methods doesn't show that they're right.", "quantities": [{"quantity": "the reaction's energy, in eV", "methods_and_checks": ["Plane-wave PAW DFT. rev-vdW-DF2 made the structures and vibrations, from starts that learned potentials proposed, and r²SCAN+rVV10, optB88-vdW and RPBE are single points on those structures. optB88-vdW is close kin to rev-vdW-DF2, so their agreement shows little, and RPBE has no dispersion, so it binds large fragments too weakly. A star marks what is adsorbed. Each fragment is alone in its cell on a clean face, where a film that grows is crowded and rough. Energies are electronic, with no zero-point energy unless they say so. Against 9 binding energies of H, O and small molecules on Ru, Rh and Ir, derived from measurements, the mean absolute error was 0.33 eV (29% of the mean size) in rev-vdW-DF2, 0.49 (43%) in r²SCAN+rVV10, 0.33 (29%) in optB88-vdW and 0.29 (25%) in RPBE. In rev-vdW-DF2, all of them were too strong. RPBE's error is mostly that of NH₃ and two alkanes, which it binds too weakly or not at all. In rev-vdW-DF2, 7 differences between them of over 0.2 eV (0.61 on average) were 25% off, and 100% had the right sign. So rev-vdW-DF2 missed our pass mark (0.2 eV and 25%, with differences under 50% off and 85% right in sign). Trends between faces are barely tested. No measured case had a halogen, a precursor or a large ligand, or was on Mo or a compound. In all 26 whole reactions that were checked against tabulated enthalpies (of metal halides, carbonyls and RuO₄), all four methods put the way from the gaseous precursor to the film too far uphill, by a mean 1.6 to 1.9 eV a molecule (47% to 57% of the mean size). Their spread doesn't show this error, and how it's shared among the steps is unknown."], "members": [{"member": "Al₃Ta(110)", "rev-vdW-DF2": 0.06, "r²SCAN+rVV10": 0.1, "optB88-vdW": 0.06, "RPBE": 0.14}, {"member": "TaSi₂(10-12)", "note": "Ta((CH3)3CN)(N(CH3)2)3* is taken as it lands from the gas, with no full bond from its Ta to the slab. A form with one may be much lower, and may be the one in which it lands on another face.", "rev-vdW-DF2": -0.18, "r²SCAN+rVV10": -0.25, "optB88-vdW": -0.1, "RPBE": 0.03}, {"member": "ε-TaN(10-11)", "rev-vdW-DF2": -0.95, "r²SCAN+rVV10": -1.01, "optB88-vdW": -0.9, "RPBE": -0.85}], "agreement": {"margin": 0.05, "all methods but RPBE": {"on_each_member's_sign": {"agree": 3, "disagree": 0}, "on_each_pair's_order": {"agree": 3, "disagree": 0}}, "all methods": {"on_each_member's_sign": {"agree": 2, "disagree": 0, "too_close_to_tell": 1}, "on_each_pair's_order": {"agree": 3, "disagree": 0}}, "r²SCAN+rVV10 against rev-vdW-DF2": {"on_each_member's_sign": {"agree": 3, "disagree": 0}, "on_each_pair's_order": {"agree": 3, "disagree": 0}, "mean_difference": -0.03, "mean_absolute_difference_as_percent_of_the_mean_size": 14.3, "mean_absolute_difference_in_changes_between_members_as_percent_of_their_mean_size": 10.9}, "optB88-vdW against rev-vdW-DF2": {"on_each_member's_sign": {"agree": 3, "disagree": 0}, "on_each_pair's_order": {"agree": 3, "disagree": 0}, "mean_difference": 0.0433, "mean_absolute_difference_as_percent_of_the_mean_size": 10.9, "mean_absolute_difference_in_changes_between_members_as_percent_of_their_mean_size": 7.9}, "RPBE against rev-vdW-DF2": {"on_each_member's_sign": {"agree": 2, "disagree": 0, "too_close_to_tell": 1}, "on_each_pair's_order": {"agree": 3, "disagree": 0}, "mean_difference": 0.13, "mean_absolute_difference_as_percent_of_the_mean_size": 32.8, "mean_absolute_difference_in_changes_between_members_as_percent_of_their_mean_size": 12.9}}}, {"quantity": "the barrier, as the rise from the reactants to the highest of them, the top and the products, in eV", "methods_and_checks": ["Plane-wave PAW DFT. rev-vdW-DF2 made the structures and vibrations, from starts that learned potentials proposed, and r²SCAN+rVV10, optB88-vdW and RPBE are single points on those structures. optB88-vdW is close kin to rev-vdW-DF2, so their agreement shows little, and RPBE has no dispersion, so it binds large fragments too weakly. A star marks what is adsorbed. Each fragment is alone in its cell on a clean face, where a film that grows is crowded and rough. Energies are electronic, with no zero-point energy unless they say so. Against 15 barriers of small molecules on Ru, Rh, Ir and NiAl, derived from measurements (three are those of functionals that match molecular beams, one of them RPBE), the mean absolute error was 0.41 eV (46% of the mean size) in rev-vdW-DF2, 0.50 (55%) in r²SCAN+rVV10, 0.35 (39%) in optB88-vdW and 0.16 (18%) in RPBE. On average rev-vdW-DF2 put the 7 from the gas 0.56 eV (77%) too low, the 5 splittings on the surface 0.29 eV (31%) too low and the 3 recombinations 0.28 eV (22%) too high. In rev-vdW-DF2, 29 differences between them of over 0.2 eV (0.87 on average) were 58% off, and 86% had the right sign. So rev-vdW-DF2 missed our pass mark (0.2 eV and 25%, with differences under 50% off and 85% right in sign). RPBE met it. Trends between faces are barely tested. No measured case had a halogen, a precursor or a large ligand, or was on Mo or a silicide. In all 26 whole reactions that were checked against tabulated enthalpies (of metal halides, carbonyls and RuO₄), all four methods put the way from the gaseous precursor to the film too far uphill, by a mean 1.6 to 1.9 eV a molecule (47% to 57% of the mean size). Their spread doesn't show this error, and how it's shared among the steps is unknown."], "members": [{"member": "Al₃Ta(110)", "rev-vdW-DF2": 1.22, "r²SCAN+rVV10": 1.35, "optB88-vdW": 1.22, "RPBE": 1.3}, {"member": "TaSi₂(10-12)", "note": "Ta((CH3)3CN)(N(CH3)2)3* is taken as it lands from the gas, with no full bond from its Ta to the slab. A form with one may be much lower, and may be the one in which it lands on another face.", "rev-vdW-DF2": 1.22, "r²SCAN+rVV10": 1.41, "optB88-vdW": 1.34, "RPBE": 1.67}, {"member": "ε-TaN(10-11)", "rev-vdW-DF2": 0.29, "r²SCAN+rVV10": 0.27, "optB88-vdW": 0.38, "RPBE": 0.37}], "agreement": {"margin": 0.05, "all methods but RPBE": {"on_each_member's_sign": {"agree": 3, "disagree": 0}, "on_each_pair's_order": {"agree": 2, "disagree": 0, "too_close_to_tell": 1}}, "all methods": {"on_each_member's_sign": {"agree": 3, "disagree": 0}, "on_each_pair's_order": {"agree": 2, "disagree": 0, "too_close_to_tell": 1}}, "r²SCAN+rVV10 against rev-vdW-DF2": {"on_each_member's_sign": {"agree": 3, "disagree": 0}, "on_each_pair's_order": {"agree": 2, "disagree": 0, "too_close_to_tell": 1}, "mean_difference": 0.1, "mean_absolute_difference_as_percent_of_the_mean_size": 12.5, "mean_absolute_difference_in_changes_between_members_as_percent_of_their_mean_size": 22.6}, "optB88-vdW against rev-vdW-DF2": {"on_each_member's_sign": {"agree": 3, "disagree": 0}, "on_each_pair's_order": {"agree": 2, "disagree": 0, "too_close_to_tell": 1}, "mean_difference": 0.07, "mean_absolute_difference_as_percent_of_the_mean_size": 7.7, "mean_absolute_difference_in_changes_between_members_as_percent_of_their_mean_size": 12.9}, "RPBE against rev-vdW-DF2": {"on_each_member's_sign": {"agree": 3, "disagree": 0}, "on_each_pair's_order": {"agree": 2, "disagree": 0, "too_close_to_tell": 1}, "mean_difference": 0.203, "mean_absolute_difference_as_percent_of_the_mean_size": 22.3, "mean_absolute_difference_in_changes_between_members_as_percent_of_their_mean_size": 39.8}}}]}